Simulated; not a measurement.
{"formula": "YTiAs", "space_group": "P4/nmm", "property": "electric field gradients and quadrupole couplings", "method": {"name": "r²SCAN", "program": "dft", "known_error": "In our tests on 74 crystals, none a known magnet or with a U, 83 quadrupole couplings lay typically 10% from the measured ones, but small ones can be far off, and in four salts with nearly degenerate d orbitals Fe's Mössbauer splittings were mostly 1.6 to 3 times too large."}, "notes": ["The gradients are for atoms at rest. Vzz is the tensor's principal value of largest size. A coupling is the size of eQVzz/h, for the isotope's tabulated quadrupole moment Q (Stone, IAEA, INDC(NDS)-0833, 2021).", "The gradients are those of the magnetic state, whose order, uneven filling of the orbitals or slight distortion can give a site a gradient or an asymmetry that the structure's symmetry forbids. Where it makes a site's atoms differ, the largest is given. An NQR line leaves out the hyperfine field of that order, which would split it."], "caution": "Some of these results are doubtful; see the notes after them.", "values": {"sites": {"Y": {"Vzz_1e21_V_per_m2": -2.87, "asymmetry": 0.0}, "Ti": {"Vzz_1e21_V_per_m2": 1.93, "asymmetry": 0.0, "isotope": "49Ti", "quadrupole_coupling_size_MHz": 11.5, "highest_NQR_line_MHz": 2.47}, "As": {"Vzz_1e21_V_per_m2": 2.88, "asymmetry": 0.0, "Vzz_axis": "along c", "isotope": "75As", "quadrupole_coupling_size_MHz": 21.7, "highest_NQR_line_MHz": 10.8}}}, "structure": {"origin_choice": 2, "cell": {"a": 3.956, "c": 7.737}, "sites": [["Y", "2c", 0.25, 0.25, 0.3533], ["Ti", "2a", 0.75, 0.25, 0], ["As", "2c", 0.25, 0.25, 0.7607]], "relaxed_in": "r²SCAN", "starting_structure": "a calculated one from the Alexandria database"}, "ground_state": {"method": "r²SCAN", "program": "dft", "energy_above_hull_meV_per_atom": 75, "magnetic_order": "ferromagnetic", "kind_of_order_is_decided_in_this_method": false}, "notes_on_the_results": {"notes": ["By Löwdin's projections, As's p orbital along the axis of Vzz holds 1.33 electrons, and the two across it 1.33 each on average. These counts move charge from anions to cations, so they compare only between sites with like neighbours, and to about 0.03 electron. In our tests an imbalance of under 0.2 electron followed the gradient poorly.", "At Y and Ti, a coarser mesh of k-points may change the gradient by up to a quarter, or by 0.04 × 10²¹ V/m² where it is small.", "The remaining notes are on the crystal's structure and ground state.", "The magnetic order is undecided, since the lowest states are too close to rank with confidence. DFT often gives a metal weak moments that the real one lacks, so this one's may not be real."]}, "run_times": {"this_property": ["r²SCAN single point with electric field gradients, 2 runs (6 atoms, spin-polarised): 28 s (1,536 k-points) and 57 s (3,150 k-points) on 16 vCPUs (AMD EPYC).", "r²SCAN single point (6 atoms, 1,024 k-points, spin-polarised): 80 s on 4 vCPUs (AMD EPYC).", "Together these used 28 vCPU-minutes."]}}